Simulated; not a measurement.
{"formula": "InTaSe2", "space_group": "P-6m2", "property": "electric field gradients and quadrupole couplings", "method": {"name": "r²SCAN", "program": "dft", "known_error": "In our tests on 74 crystals, 83 quadrupole couplings of various elements lay typically 10% from the measured ones, and within 25% four times in five, though small ones can be far off."}, "notes": ["The gradients are for atoms at rest. Vzz is the tensor's principal value of largest size. A coupling is the size of eQVzz/h, for the isotope's tabulated quadrupole moment Q (Stone, IAEA, INDC(NDS)-0833, 2021).", "Spin–orbit coupling is left out, which can move the gradients at and beside In and Ta. In our tests it moved some heavy elements' by next to nothing, and Bi's in Bi₂Se₃ by over half.", "The remaining notes are on the crystal's structure and ground state.", "A crystal with this formula and space group has been made, but this one began from another, predicted structure, and needn't have the same arrangement of atoms."], "caution": "Some of these results are doubtful; see the notes after them.", "structure": {"cell": {"a": 3.433, "c": 9.054}, "sites": [["In", "1a", 0, 0, 0], ["Ta", "1d", "1/3", "2/3", 0.5], ["Se", "2i", "2/3", "1/3", 0.3152]], "relaxed_in": "r²SCAN", "starting_structure": "a calculated one from the Alexandria database"}, "values": {"sites": {"In": {"Vzz_1e21_V_per_m2": 12.4, "asymmetry": 0.0, "Vzz_axis": "along c", "isotope": "115In", "quadrupole_coupling_size_MHz": 231, "highest_NQR_line_MHz": 38.5}, "Ta": {"Vzz_1e21_V_per_m2": -10.8, "asymmetry": 0.0, "isotope": "181Ta", "quadrupole_coupling_size_MHz": 824, "highest_NQR_line_MHz": 177}, "Se": {"Vzz_1e21_V_per_m2": 0.48, "asymmetry": 0.0}}}, "ground_state": {"method": "r²SCAN", "program": "dft", "energy_above_hull_meV_per_atom": 32, "magnetic_order": "none"}, "notes_on_the_results": {"notes": ["By Löwdin's projections, In's p orbital along the axis of Vzz holds 0.33 electrons, and the two across it 0.52 each on average. These counts move charge from anions to cations, so they compare only between sites with like neighbours, and to about 0.03 electron. In our tests an imbalance of under 0.2 electron followed the gradient poorly.", "At Ta and Se, a coarser mesh of k-points may change the gradient by up to a quarter, or by 0.04 × 10²¹ V/m² where it is small.", "The remaining notes are on the crystal's structure and ground state.", "The crystal lies 32 meV per atom above another structure of this formula, one from the Materials Project in space group P-6m2 too but with its atoms arranged differently."]}, "run_times": {"this_property": ["r²SCAN single point with electric field gradients (4 atoms, 14,157 k-points): 12 s on 16 vCPUs (AMD EPYC).", "r²SCAN single point with electric field gradients (4 atoms, 5,184 k-points): 23 s on 4 vCPUs (Intel Xeon).", "r²SCAN single point (4 atoms, 2,888 k-points): 30 s on 4 vCPUs (Intel Xeon).", "Together these used 6.7 vCPU-minutes."]}}